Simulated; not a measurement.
{"formula": "BaCaAg4", "space_group": "P6/mmm", "property": "electric field gradients and quadrupole couplings", "method": {"name": "r²SCAN", "program": "dft", "known_error": "In our tests on 74 crystals, 83 quadrupole couplings of various elements lay typically 10% from the measured ones, and within 25% four times in five, though small ones can be far off."}, "notes": ["The gradients are for atoms at rest. Vzz is the tensor's principal value of largest size. A coupling is the size of eQVzz/h, for the isotope's tabulated quadrupole moment Q (Stone, IAEA, INDC(NDS)-0833, 2021)."], "caution": "Some of these results are doubtful; see the notes after them.", "structure": {"cell": {"a": 4.808, "c": 7.921}, "sites": [["Ba", "1a", 0, 0, 0], ["Ca", "1b", 0, 0, 0.5], ["Ag", "4h", "1/3", "2/3", 0.3006]], "relaxed_in": "r²SCAN", "starting_structure": "a calculated one from the Alexandria database"}, "values": {"sites": {"Ba": {"Vzz_1e21_V_per_m2": -3.45, "asymmetry": 0.0, "Vzz_axis": "along c (towards a neighbouring Ca)", "isotope": "137Ba", "quadrupole_coupling_size_MHz": 19.7, "highest_NQR_line_MHz": 9.85}, "Ca": {"Vzz_1e21_V_per_m2": 1.41, "asymmetry": 0.0, "isotope": "43Ca", "quadrupole_coupling_size_MHz": 1.39, "highest_NQR_line_MHz": 0.297}, "Ag": {"Vzz_1e21_V_per_m2": 6.11, "asymmetry": 0.0}}}, "ground_state": {"method": "r²SCAN", "program": "dft", "energy_above_hull_meV_per_atom": 0, "magnetic_order": "none"}, "notes_on_the_results": {"notes": ["At Ca and Ag, a coarser mesh of k-points may change the gradient by up to a quarter, or by 0.04 × 10²¹ V/m² where it is small."]}, "run_times": {"this_property": ["r²SCAN single point with electric field gradients (6 atoms, 3,179 k-points): 9 s on 16 vCPUs (AMD EPYC).", "r²SCAN single point with electric field gradients (6 atoms, 1,352 k-points): 17 s on 4 vCPUs (AMD EPYC).", "Together these used 3.5 vCPU-minutes."]}}